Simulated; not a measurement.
{"formula": "LaIr2Ga3", "space_group": "Cmcm", "property": "Mössbauer parameters", "of": {"nucleus": "193Ir"}, "method": {"name": "r²SCAN", "program": "dft", "known_error": "These runs use's own PAW data, which differ from the ground state's."}, "notes": ["Spin–orbit coupling is left out, which can move the gradients at and beside Ir. In our tests it moved some heavy elements' by next to nothing, and Bi's in Bi₂Se₃ by over half."], "structure": {"cell": {"a": 9.779, "b": 7.917, "c": 5.666}, "sites": [["La", "4c", 0, 0.1537, 0.25], ["Ir", "8e", 0.2889, 0, 0], ["Ga", "4c", 0, 0.5473, 0.25], ["Ga", "8g", 0.177, 0.7818, 0.25]], "relaxed_in": "r²SCAN", "starting_structure": "a calculated one from the Alexandria database"}, "values": {"sites": {"Ir": {"isomer_shift_mm_per_s": -0.3, "quadrupole_splitting_mm_per_s": -2.6, "Vzz_1e21_V_per_m2": -16.1, "asymmetry": 0.53, "Vzz_axis": "at 45° to its shortest bond (to Ga)"}}}, "ground_state": {"method": "r²SCAN", "program": "dft", "energy_above_hull_meV_per_atom": 30, "magnetic_order": "none"}, "notes_on_the_results": {"notes": ["The parameters are for atoms at rest. Velocities are for the γ ray of 73 keV. The splitting has the sign of eQVzz, for the ground level's tabulated quadrupole moment Q of +751 mb (Stone, IAEA, INDC(NDS)-0833, 2021).", "By Löwdin's projections in the DFT code, Ir's d orbitals hold 8.09 electrons, and dxy + dx²−y² − (dxz + dyz)/2 − dz² is +0.11, with z along the axis of Vzz. These counts move charge from anions to cations, so they compare only between sites with like neighbours, and to about 0.03 electron. A positive imbalance makes Vzz more positive, but uneven p orbitals, which aren't counted, often outweigh it.", "The isomer shift is against Ir metal, from the density at the nucleus by a straight line that is fitted to the measured shifts of 7 sites. So few sites make the known error itself unsure, and five of them are complex ions, which we calculated in salts of our own choice."]}, "run_times": {"this_property": ["r²SCAN single point with electric field gradients (12 atoms, 900 k-points): 65 s on 4 vCPUs (Intel Xeon).", "r²SCAN single point with electric field gradients on a coarser k-mesh as a check (12 atoms, 420 k-points): 1.7 min on 4 vCPUs (Intel Xeon).", "r²SCAN single point (12 atoms, 420 k-points): 17 s on 16 vCPUs (AMD EPYC).", "Together these used 16 vCPU-minutes."]}}